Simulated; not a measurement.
{"formula": "Ba3As", "space_group": "R-3m", "property": "relaxed structure and formation energy", "method": {"name": "r²SCAN+rVV10", "program": "dft"}, "notes": ["A learned potential took the relaxation's first steps, and DFT finished it. No distortion of lower symmetry was looked for, except any that an order of spins or orbitals brings, so the crystal may be unstable against one.", "The hull is built from a list of measured and predicted phases of these elements, in the same method. Most of those were relaxed by a learned potential and then loosely by DFT, which in a few left the potential's cell as it was.", "A label such as Ba1 counts that element's sites, in the structure's order.", "The formation energy is relative to bcc Ba and grey As.", "Our list of phases has no other structure of this formula, so none was compared."], "caution": "Some of these results are doubtful; see the notes after them.", "values": {"formation_energy_eV_per_atom": -0.789, "energy_above_hull_meV_per_atom": 70, "cohesive_energy_eV_per_atom": 3.22, "band_gap_eV": 0.0, "states_at_fermi_level_per_eV_per_atom": 0.19, "unenhanced_sommerfeld_coefficient_mJ_per_K2_per_mol_of_atoms": 0.44, "density_g_per_cm3": 3.61, "volume_Å3_per_atom": 56.06, "magnetic_order": "antiferromagnetic", "kind_of_order_is_decided_in_this_method": false, "net_moment_μB_per_formula_unit": 0.0, "dimensions_of_bonding": 3, "is_polar": false, "nearest_neighbours_Å": {"Ba–As": 3.23, "Ba–Ba": 4.42}, "neighbours": {"Ba1": "12 Ba (6 at 4.70 and 6 at 4.94 Å) [cuboctahedron]", "Ba2": "3 As at 3.23 Å and 12 Ba (3 at 4.42, 6 at 4.70 and 3 at 4.94 Å)", "As": "6 Ba at 3.23 Å [AsBa₆ octahedron, angles 87 to 93°]"}, "lowest_mixture_of_other_formulas": [{"formula": "Ba5As3", "space_group": "P6_3/mcm", "share_of_atoms": 0.667, "formation_energy_eV_per_atom": -1.288, "structure_is_from": "the Materials Project"}, {"formula": "Ba", "share_of_atoms": 0.333}], "energy_above_that_mixture_meV_per_atom": 70}, "structure": {"cell": {"a": 4.695, "c": 35.236}, "sites": [["Ba", "3a", 0, 0, 0], ["Ba", "6c", 0, 0, 0.2163], ["As", "3b", 0, 0, 0.5]], "relaxed_in": "r²SCAN+rVV10", "before_relaxation": {"source": "a calculated one from the Alexandria database", "space_group": "R-3m", "cell": {"a": 4.718, "c": 35.448}, "sites": [["Ba", "3a", 0, 0, 0], ["Ba", "6c", 0, 0, 0.2167], ["As", "3b", 0, 0, 0.5]]}}, "notes_on_the_results": {"notes": ["The states at the Fermi level are averaged over about 0.1 eV. Its bands overlap so little that this average may be what gives it most of them, so they and the Sommerfeld coefficient are only rough.", "Through its 3 As, Ba2 shares edges with 3 Ba, and corners with 9 Ba (Ba–As–Ba 93 to 180°).", "The relaxed crystal is itself among the listed phases, one from Alexandria.", "The magnetic order is undecided, since the lowest states are too close to rank with confidence. DFT often gives a metal weak moments that the real one lacks, so this one's may not be real.", "In its magnetic order, a distortion shifts atoms by up to 0.04 Å, which is averaged out in the structure that is given.", "It has no gap, as the valence and conduction bands overlap, by at least 0.05 eV.", "Its bands, in r²SCAN+rVV10, touch or overlap only slightly, and that functional can close a real gap."], "on_the_method": {"known_error": "On compounds with a large volume per atom in our tests, it missed measured formation enthalpies by 0.06 eV per atom and volumes by 1.7% on average. Its competing phases and elements may have used any of our builds. Put on one zero, their energies agreed within 0.13 meV per atom in nine of ten, but about one magnetic run in fifty ended in another state."}}, "run_times": {"relaxation_and_ground_state": ["The learned potential PET-MAD, first guess at the structure, which DFT may not use (4 atoms): 11 s on 4 vCPUs (Intel Xeon).", "r²SCAN+rVV10 single point, 8 runs: from 6 s (4 atoms, 169 k-points, light settings) to 15 s (4 atoms, 256 k-points, spin-polarised, light settings) on 4 vCPUs (AMD EPYC), summing to 85 s.", "r²SCAN+rVV10 single point, 5 runs (spin-polarised, light settings): from 11 s (8 atoms, 100 k-points) to 32 s (16 atoms, 64 k-points) on 16 vCPUs (AMD EPYC), summing to 1.7 min.", "r²SCAN+rVV10 relaxation, 6 runs: from 10 s (4 atoms, 1,024 k-points, 3 steps) to 2.5 min (16 atoms, 400 k-points, spin-polarised, 5 steps) on 16 vCPUs (AMD EPYC), summing to 5.7 min.", "r²SCAN+rVV10 relaxation (4 atoms, 242 k-points, 6 steps): 17 s on 4 vCPUs (AMD EPYC).", "r²SCAN+rVV10 single point with band energies, 3 runs (16 atoms, 400 k-points, spin-polarised): from 96 s (bands at 15 k-points) to 1.9 min (bands at 41 k-points) on 16 vCPUs (AMD EPYC), summing to 5.4 min.", "Together these used 3.5 vCPU-hours."]}}